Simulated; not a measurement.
{"formula": "Tl2VBr2Cl4", "space_group": "Immm", "property": "relaxed structure and formation energy", "method": {"name": "r²SCAN+U+rVV10 (U = 1 eV on V)", "program": "our DFT code", "known_error": "On oxides and halides with a U in our tests, it missed measured formation enthalpies by 0.03 eV per atom and volumes by 2% on average. Its competing phases and elements may have used any of our builds. Put on one zero, their energies agreed within 0.13 meV per atom in nine of ten, but about one magnetic run in fifty ended in another state."}, "notes": ["A learned potential took the relaxation's first steps, and DFT finished it. No distortion of lower symmetry was looked for, except any that an order of spins or orbitals brings, so the crystal may be unstable against one.", "The values with spin–orbit coupling rest on a further run, with no atom moved and the spins started along c. All the others leave it out. In our tests on six compounds, our DFT code and VASP differed by 0.01 eV per atom on average in the coupling's effect on the formation energy.", "The hull is built from a list of measured and predicted phases of these elements, in the same method. Most of those were relaxed by a learned potential and then loosely by DFT, which in a few left the potential's cell as it was.", "The energies of the metals with a U, and of O₂, F₂ and Cl₂, each have a shift that is fitted to measured formation enthalpies.", "The formation energy is relative to hcp Tl, V's fitted energy, solid Br₂ and Cl₂'s fitted energy.", "Its gap is called direct or indirect in the zone of the magnetic cell, which is twice as large as the crystal's primitive cell and folds its bands.", "In our tests on five chlorides and bromides, the gap in r²SCAN with a U was up to 1.5 eV too narrow.", "r²SCAN+U+rVV10 can choose the wrong magnetic order, or give one to a crystal that really has none.", "A U can give moments to a compound with one d electron that really has none, as it does the metal SrVO₃, and VO₂, whose ions really pair."], "caution": "Some of these results are doubtful; see the notes after them.", "structure": {"cell": {"a": 6.837, "b": 6.849, "c": 10.172}, "sites": [["Tl", "4i", 0, 0, 0.2461], ["V", "2b", 0, 0.5, 0.5], ["Br", "4j", 0.5, 0, 0.2465], ["Cl", "8n", 0.2612, 0.2357, 0]], "relaxed_in": "r²SCAN+U+rVV10 (U = 1 eV on V)", "before_relaxation": {"source": "a calculated one from the Alexandria database", "space_group": "C2/m", "cell": {"a": 12.617, "b": 7.027, "c": 7.107, "beta": 123.83}, "sites": [["Tl", "4i", 0.2501, 0, 0.772], ["V", "2a", 0, 0, 0], ["Br", "4i", 0.2384, 0, 0.2829], ["Cl", "8j", 0.0216, 0.2324, 0.7933]]}}, "values": {"formation_energy_eV_per_atom": -1.155, "energy_above_hull_meV_per_atom": 27, "band_gap_eV": 0.76, "gap_is_direct": false, "least_direct_gap_eV": 1.0, "density_g_per_cm3": 5.31, "volume_Å3_per_atom": 26.46, "magnetic_order": "antiferromagnetic", "kind_of_order_is_decided_in_this_method": true, "net_moment_μB_per_formula_unit": 0.0, "formation_energy_with_spin_orbit_eV_per_atom": -1.113, "band_gap_with_spin_orbit_eV": 0.75, "dimensions_of_bonding": 3, "is_polar": false, "nearest_neighbours_Å": {"V–Cl": 2.3, "V–Br": 2.51, "Tl–Br": 3.42}, "neighbours": {"Tl": "4 Br (2 at 3.42 and 2 at 3.43 Å) [TlBr₄ square]", "V": "4 Cl at 2.30 Å and 2 Br at 2.51 Å [VCl₄Br₂ octahedron]", "Br": "1 V at 2.51 Å and 4 Tl (2 at 3.42 and 2 at 3.43 Å)", "Cl": "1 V at 2.30 Å"}, "shortest_distances_of_other_pairs_Å": {"Tl–Cl": 3.47}, "lowest_mixture_of_other_formulas": [{"formula": "Tl3V2Cl9", "space_group": "P6_3/mmc", "share_of_atoms": 0.518, "formation_energy_eV_per_atom": -1.391, "structure_is_by_analogy": true}, {"formula": "Tl2Br3", "space_group": "C2/c", "share_of_atoms": 0.185, "formation_energy_eV_per_atom": -0.826, "structure_is_from": "the Materials Project"}, {"formula": "TlBr3", "space_group": "C2/m", "share_of_atoms": 0.148, "formation_energy_eV_per_atom": -0.577, "structure_is_by_analogy": true}, {"formula": "VCl3", "space_group": "P-1", "share_of_atoms": 0.148, "formation_energy_eV_per_atom": -1.498, "structure_is_from": "the Materials Project"}], "energy_above_that_mixture_meV_per_atom": 27}, "notes_on_the_results": {"notes": ["The crystal's structure is within 0.1 Å of space group I4/mmm.", "The crystal's relaxation began in space group C2/m with 9 atoms in the primitive cell, and ended within 0.03 Å of the higher symmetry of space group Immm.", "Through its 4 Br, Tl shares edges with 4 Tl, and corners with 4 Tl (Tl–Br–Tl 177 to 180°) and 4 V. Through its 2 Br and 4 Cl, V shares corners with 8 Tl.", "Another structure of this formula, one from Alexandria in space group C2/m, is level with the crystal, and has nearly the same volume.", "Occupations of the d shells' natural orbitals, out of 1 for each spin, with U = 1 eV on V: V, majority 0.99, 0.43, 0.41, 0.22, 0.20 and minority 0.35 × 2, 0.16, 0.15, 0.10.", "The electrons with a U may settle in several states, and this is the lowest that a search found in this cell."]}, "run_times": {"relaxation_and_ground_state": ["The learned potential PET-OMat, first guess at the structure, which DFT may not use (9 atoms): 11 s on 4 vCPUs (AMD EPYC).", "Our DFT code, r²SCAN+U+rVV10 single point, 8 runs: from 10 s (9 atoms, 48 k-points, light settings) to 19 s (9 atoms, 48 k-points, spin-polarised) on 4 vCPUs (Intel Xeon), summing to 2.0 min.", "Our DFT code, r²SCAN+U+rVV10 single point, 5 runs (spin-polarised): from 7 s (18 atoms, 24 k-points, light settings) to 22 s (9 atoms, 192 k-points) on 16 vCPUs, summing to 57 s.", "Our DFT code, r²SCAN+U+rVV10 search for the lowest filling of the orbitals, 2 runs (spin-polarised, light settings): 37 s (18 atoms, 8 k-points) and 92 s (9 atoms, 16 k-points) on 4 vCPUs (Intel Xeon).", "Our DFT code, r²SCAN+U+rVV10 relaxation, 6 runs (spin-polarised): from 11 s (9 atoms, 72 k-points, 2 steps) to 33 s (18 atoms, 36 k-points, 7 steps) on 16 vCPUs, summing to 1.8 min.", "Our DFT code, r²SCAN+U+rVV10 single point with band energies, 3 runs (18 atoms, spin-polarised): from 12 s (24 k-points, bands at 12 k-points) to 92 s (90 k-points, bands at 97 k-points) on 16 vCPUs (Intel Xeon), summing to 2.0 min.", "Our DFT code, r²SCAN+U+rVV10+SOC single point with band energies (18 atoms, 24 k-points, bands at 12 k-points): 44 s on 16 vCPUs (Intel Xeon).", "Together these used 1.8 vCPU-hours."]}}